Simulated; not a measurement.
{"formula": "Dy2MgGe2", "space_group": "P4/mbm", "property": "surface energy and work function", "of": {"face": "(0 0 1)", "terminations": ["MgGe2, with 2 Dy at 2.11 Å beneath it as cut", "2 Dy, with MgGe2 at 2.11 Å beneath it as cut"]}, "method": {"name": "r²SCAN on a slab", "program": "our DFT code", "known_error": "In our r²SCAN tests, work functions were 0.2 eV too low on average and up to 0.7 (37 faces of 16 crystals), and five elements' mean surface energies within 21% of measurement; compounds' are untested."}, "notes": ["The surface stress is rough: in our test on one face of a metal, it went from 0.8 to 1.9 N/m with the mesh and the thickness.", "The cut breaks 22.9 Dy–Ge (2.94 to 3.06 Å) and 15.3 Dy–Mg (3.40 Å) bonds per nm², for the two new faces together.", "The slab's two sides differ, so its energy and stress are their means, and any pair of numbers is in the order of the terminations.", "The slab is bare and stoichiometric. A learned potential (PET-OMat) chose its cut and starting positions, from which r²SCAN relaxed it, with its middle held. A reconstruction may have been missed, and no other thickness was tried.", "The remaining notes are on the crystal's structure and ground state.", "Dy is calculated as trivalent, with its 4f electrons held in the core, so their moment and levels are left out. Its PAW file is pslibrary's, regenerated with an added f projector that was set by agreement with VASP."], "values": {"mean_surface_energy_J_per_m2": 1.76, "work_function_eV": [4.27, 3.53], "mean_tensile_surface_stress_averaged_over_directions_N_per_m": 0.3, "outer_atoms_move_out_from_slab_middle_A": [{"Mg": -0.1, "Ge": -0.08}, {"Dy": -0.08}]}, "structure": {"cell": {"a": 7.241, "c": 4.223}, "sites": [["Dy", "4g", 0.1779, 0.6779, 0], ["Mg", "2b", 0, 0, 0.5], ["Ge", "4h", 0.3774, 0.8774, 0.5]], "relaxed_in": "r²SCAN", "starting_structure": "a calculated one from the Materials Project", "slab": {"atoms": 30, "thickness_A": 12.7, "surface_cell": {"a": 7.24, "b": 7.24, "gamma": 90.0}}}, "ground_state": {"method": "r²SCAN", "program": "our DFT code", "energy_above_hull_meV_per_atom": 0, "magnetic_order_without_4f_moments": "none"}, "run_times": {"this_property": ["The learned potential PET-OMat, first guess at the structure, which DFT may not use (10 atoms): 9 s on 4 vCPUs (Intel Xeon).", "The learned potential PET-OMat, screening and relaxations of candidate slabs, 4 runs (at most 112 atoms): from 34 s (1 face) to 2.7 min (12 faces) on 16 vCPUs (AMD EPYC), summing to 5.0 min.", "Our DFT code, r²SCAN relaxation in a fixed cell, 5 runs (cell with vacuum): from 33 s (20 atoms, 45 k-points, 5 steps) to 54 s (30 atoms, 36 k-points, 5 steps) on 16 vCPUs, summing to 3.8 min.", "Our DFT code, r²SCAN single point, 9 runs: from 10 s (10 atoms, 1,024 k-points) to 63 s (30 atoms, 78 k-points, cell with vacuum) on 16 vCPUs, summing to 5.9 min.", "Together these used 3.9 vCPU-hours.", "These runs were for 5 cuts of its faces together."]}}